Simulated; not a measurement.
{"formula": "Y3Co2In3", "space_group": "Amm2", "property": "magnetic ground state among collinear orders", "method": {"name": "r²SCAN", "program": "our DFT code", "known_error": "On metals of V to Ni other than oxides and halides in our tests, it told rightly whether a magnet has a net moment or is an antiferromagnet in 82 of 96, made strong magnets' net moments 14% too large on average, and gave moments to 13 of 22 that have no magnetic order. Its competing phases and elements may have used any of our builds. Put on one zero, their energies agreed within 0.13 meV per atom in nine of ten, but about one magnetic run in fifty ended in another state."}, "notes": ["The moments are spins alone, and a site's is that within a sphere whose radius is about 0.4 of its atom's shortest bond.", "A label such as Y1 counts that element's sites, in the structure's order.", "r²SCAN puts the magnetic metals Cr, Fe and Co too low in energy beside many of their compounds, so one that has been made can seem unstable, most of all where that element is among its competing phases.", "Plain r²SCAN's moments in the antiferromagnetic metals that we tested were about right where the measured ones are large, but 1 to 2 μB too high where those are about 2 μB or less. Plain r²SCAN also gives moments, small or large, to many metals that have no magnetic order."], "caution": "Some of these results are doubtful; see the notes after them.", "structure": {"cell": {"a": 3.708, "b": 12.938, "c": 7.515}, "sites": [["Y", "2a", 0, 0, 0], ["Y", "4d", 0, 0.213, 0.3939], ["Co", "4e", 0.5, 0.1594, 0.1067], ["In", "2b", 0.5, 0, 0.3534], ["In", "4e", 0.5, 0.1218, 0.7133]], "relaxed_in": "r²SCAN", "starting_structure": "a calculated one from the Alexandria database"}, "values": {"magnetic_order": "antiferromagnetic", "kind_of_order_is_decided_in_this_method": true, "net_moment_μB_per_formula_unit": 0.0, "site_moments_μB": {"Y1": [0.14, -0.14], "Co": [1.55, -1.55]}, "list_of_orders_from_another_structure_or_filling": [{"order": "the ground state's order (spins opposed in none of the Co–Co pairs at 3.68 Å and 2/3 at 4.32 Å)", "energy_meV_per_magnetic_atom": -70}, {"order": "spins opposed in none of the Co–Co pairs at 3.68 Å and 1/3 at 4.32 Å", "energy_meV_per_magnetic_atom": -66}, {"order": "spins opposed in none of the Co–Co pairs at 3.68 Å and all at 4.32 Å", "energy_meV_per_magnetic_atom": -37}, {"order": "parallel spins", "energy_meV_per_magnetic_atom": 0}, {"order": "spins opposed in all of the Co–Co pairs at 3.68 Å and 1/3 at 4.32 Å", "energy_meV_per_magnetic_atom": 44}]}, "ground_state": {"method": "r²SCAN", "program": "our DFT code", "energy_above_hull_meV_per_atom": 110}, "repeats": [{"of": "relaxation and ground state", "report": ["VASP relaxed Y₃Co₂In₃ again in r²SCAN, from our DFT code's structure but with its own starting spins, with VASP's own PAW files and energies of the elements. Our DFT code's values are in brackets.", "It has space group Amm2, with a = 3.693 Å (3.708 Å), b = 12.921 Å (12.938 Å), c = 7.567 Å (7.515 Å), and no atom shifted by more than 0.018 Å within the cell.", "Formation energy: −0.359 eV per atom (−0.358).", "Volume: 22.57 Å³ per atom (22.53).", "Gap: 0.00 eV (0.00).", "Net moment: 0.00 μB per formula unit (0.00).", "Largest site moment: 1.56 μB (1.55).", "Magnetism: antiferromagnetic, with no net moment. Spins are parallel out to 4.15 Å, and opposed in all of the Co–Co pairs at 4.43 Å and in none at 5.56 Å. The spins form alternating (001) layers, 3.8 Å apart. The moments within atomic spheres, whose radii are about 0.4 of each atom's shortest bond and so grow with it, are Y1 ±0.14, Co ±1.56 μB.", "This is the lowest state found from 15 collinear starts. On the structure relaxed from parallel spins, rougher runs with fewer k-points give the states these energies in meV per Co, by the share of Co–Co pairs that are opposed: this order (none at 3.72 Å, none at 4.13 Å and all at 4.43 Å), −18.5; none at 3.72 Å, none at 4.13 Å and half at 4.43 Å, −14.6; parallel, 0; none at 3.72 Å, half at 4.13 Å and half at 4.43 Å, +4.4; all at 3.72 Å, none at 4.13 Å and half at 4.43 Å, +94. With each relaxed and with the full k-points, this state lies 17.1 meV per Co below parallel spins. The list leaves out further states, from +9.9 up."], "run_times": {"this_calculation": ["VASP, r²SCAN single point, 2 runs (16 atoms, light settings): 21 min (84 k-points) and 70 min (16 k-points, spin-polarised) on 4 vCPUs.", "VASP, r²SCAN single point, 20 runs (spin-polarised): from 16 min (16 atoms, 84 k-points, light settings) to 4.3 h (32 atoms, 75 k-points, light settings) on 16 vCPUs, summing to 30 h.", "The learned potential PET-OMat, finite-difference Hessian to precondition DFT's relaxation, 3 runs (16 atoms): 9 to 14 s each on 4 vCPUs, summing to 33 s.", "VASP, r²SCAN relaxation, 2 runs (16 atoms, 60 k-points, spin-polarised): 56 min (4 steps) and 76 min (5 steps) on 16 vCPUs.", "VASP, r²SCAN relaxation (16 atoms, 128 k-points, spin-polarised, 12 steps): 1.7 h on 32 vCPUs (AMD EPYC).", "VASP, r²SCAN single point with band energies (16 atoms, 128 k-points, bands at 96 k-points, spin-polarised): 1.8 h on 16 vCPUs (AMD EPYC).", "Together these used 605 vCPU-hours."]}}], "notes_on_the_results": {"notes": ["By their coarse meshes of k-points, the list's energies can be several meV off.", "The crystal's relaxation began in space group P-62m with 8 atoms in the primitive cell, and didn't keep that symmetry.", "Spins are parallel out to 4.12 Å, and opposed in all of the Co–Co pairs at 4.43 Å and in none at 5.55 Å. The spins form alternating (001) layers, 3.8 Å apart. In the usual hexagonal axes of the undistorted crystal, they are (110) layers.", "This is the lowest state found from 11 collinear starts. The list's distances and energies, per Co, are from rougher runs with fewer k-points, on the structure to which parallel spins first relaxed. With the two compared states relaxed and with the full k-points, this state lies 21 meV per Co below parallel spins. The list leaves out further states, from +57 up.", "Parallel spins gain 77 meV per Co by a distortion that changes the crystal's symmetry, to which an opposed order led, and the comparison allows for that.", "The list is from before parallel spins gained 77 meV per Co, so its differences hold much of that gain, and aren't couplings of the spins."]}}